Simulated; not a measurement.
{"formula": "C12H9F6N4P", "space_group": "P2_1", "property": "spin–orbit splittings at the band edges", "method": {"name": "r²SCAN with spin–orbit coupling", "program": "dft", "known_error": "In our tests on 11 semiconductors with no atom heavier than tellurium, r²SCAN's split-off energies were typically 5% under the measured ones (in Carrier and Wei, arXiv:cond-mat/0403409), while its gaps are usually too narrow, and its spin splittings have had only one test against measurement (Sakano et al., arXiv:1205.3005)."}, "notes": ["The bands, and so the gap, were made self-consistent with spin–orbit coupling, with no atom moved.", "Coordinates of k are in the reciprocal axes of the conventional cell.", "The remaining notes are on the crystal's structure and ground state.", "In a crystal of molecules, the gap in r²SCAN+rVV10 was typically 35 to 45% narrower than by G₀W₀ in our tests."], "caution": "The crystal's structure or ground state is in some doubt; see the notes after the results.", "values": {"r²SCAN_gap_without_the_coupling_eV": 4.02, "r²SCAN_gap_with_the_coupling_eV": 4.02, "valence_top_at": "zone-boundary point k = (0.5, 0, 0)", "conduction_bottom_at": "zone-boundary point k = (0.5, 0, 0)", "valence_spin_splitting_meV": 0, "valence_spin_splitting_coefficient_α_eV_Å": "under 0.05", "conduction_spin_splitting_meV": 0, "conduction_spin_splitting_coefficient_α_eV_Å": "under 0.05"}, "structure": {"cell": {"a": 7.45, "b": 10.187, "c": 8.961, "beta": 92.28}, "sites": [["C", "2a", 0.0258, -0.0065, 0.1014], ["C", "2a", 0.051, 0.6069, 0.8251], ["C", "2a", 0.0817, 0.5594, 0.2881], ["C", "2a", 0.1349, 0.5464, 0.1459], ["C", "2a", 0.1242, 0.2696, 0.5541], ["C", "2a", 0.1556, 0, 0.8529], ["C", "2a", 0.2158, 0.0396, 0.5916], ["C", "2a", 0.2203, 0.1567, 0.51], ["C", "2a", 0.3251, 0.9348, 0.5578], ["C", "2a", 0.335, 0.1666, 0.3906], ["C", "2a", 0.4401, 0.9468, 0.4402], ["C", "2a", 0.4453, 0.0621, 0.357], ["H", "2a", 0.0467, 0.4056, 0.867], ["H", "2a", 0.1666, 0.9829, 0.1374], ["H", "2a", 0.155, 0.5843, 0.39], ["H", "2a", 0.2637, 0.5598, 0.0976], ["H", "2a", 0.2912, 0.9754, 0.8886], ["H", "2a", 0.3154, 0.8449, 0.6215], ["H", "2a", 0.3378, 0.2565, 0.3263], ["H", "2a", 0.5237, 0.8648, 0.4102], ["H", "2a", 0.4659, 0.5703, 0.7348], ["P", "2a", 0.4352, 0.2834, 0.9569], ["N", "2a", 0.0154, 0.0095, 0.9393], ["N", "2a", 0.1116, 0.6963, 0.7666], ["N", "2a", 0.0547, 0.3649, 0.5917], ["N", "2a", 0.1001, 0.0302, 0.7137], ["F", "2a", 0.2333, 0.2429, 0.0019], ["F", "2a", 0.364, 0.8253, 0.0869], ["F", "2a", 0.3556, 0.4167, 0.8838], ["F", "2a", 0.4892, 0.6489, 0.9711], ["F", "2a", 0.4068, 0.2101, 0.7977], ["F", "2a", 0.4657, 0.3572, 0.1163]], "relaxed_in": "r²SCAN+rVV10", "starting_structure": "a measured one from the Crystallography Open Database"}, "ground_state": {"method": "r²SCAN+rVV10", "program": "dft", "energy_above_hull_meV_per_atom": 252, "magnetic_order": "none"}, "notes_on_the_results": {"notes": ["Without the coupling, neither edge is a threefold level that lies clear of the other bands, so no split-off energy is given.", "Spins at the valence edge: the band's two branches lie within 1 meV of each other. Near the zone-boundary point k = (0.5, 0, 0) they have no splitting that is linear in k, or one with a coefficient under 0.05 eV Å.", "Spins at the conduction edge: the band's two branches lie within 1 meV of each other. Near the zone-boundary point k = (0.5, 0, 0) they have no splitting that is linear in k, or one with a coefficient under 0.05 eV Å.", "The remaining notes are on the crystal's structure and ground state.", "The crystal's relaxation moved far from the starting structure.", "Its volume ends 6% smaller than in the measured structure from which it began. The calculation leaves out thermal and zero-point expansion."]}, "run_times": {"this_property": ["r²SCAN single point, 2 runs (64 atoms): 14 s (16 k-points) and 26 s (60 k-points) on 16 vCPUs.", "r²SCAN single point with band energies, 2 runs (64 atoms, 16 k-points): 69 s (bands at 32 k-points) and 96 s (bands at 69 k-points) on 16 vCPUs (Intel Xeon).", "r²SCAN+SOC single point with band energies (64 atoms, 16 k-points, with a search for the band edges over many further k-points): 3.0 min on 16 vCPUs (AMD EPYC).", "Together these used 1.7 vCPU-hours."]}}